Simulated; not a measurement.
{"property": "XPS core-level shifts at a defect", "host": "wurtzite AlN", "formula": "AlN", "space_group": "P6_3mc", "defect": "Mo on a site of Al", "symbol": "Mo_Al(+3)", "charge": 3, "series": ["Core-level shifts of the host's atoms around a guest on a site of Al in wurtzite AlN"], "method": "Every value is calculated by DFT, and not measured, in the plane-wave PAW program VASP 6.6.1. The cell has 160 sites, on a lattice from r²SCAN in our DFT code, with one mean-value k-point, a cutoff of 410 eV and the PAW files Al_GW, Mo_sv and N. The start is the lowest state of this charge in an earlier search of many sites, shapes and spins, in r²SCAN and HSE06. Its relaxation is in the meta-GGA r²SCAN, as a closed shell. That state's bonds, charges and core levels are used to choose at most three atoms, within 5.5 Å of the defect. On that structure, r²SCAN, the screened hybrid HSE06 and the GGA PBEsol give each one's binding energy as the difference of two total energies (ΔSCF), without and with a whole core hole. Its electron leaves the cell, the valence electrons relax, and the atoms and the other core electrons are held. The hole has no spin, and there is no spin–orbit coupling. Such an energy holds a constant of the PAW file, so only its shift is given, from a reference in the same supercell. Our own code aligns each cell with the perfect one by its far atoms' core levels, and takes out the potential of a charged defect's images, as Kumagai and Oba's point charges (Phys. Rev. B 89, 195205) in the crystal's calculated static permittivity. Bader charges are from critic2, with the smooth valence density summed in the whole density's basins, so they can differ from all-electron ones. The warm-ups start from neutral atoms' density, which in a charged cell draws a harmless warning from VASP's mixer (BRMIX).", "definitions": "A positive shift is to a higher binding energy. It's that between two peaks of one sample, with one Fermi level, in the limit of few defects. A defect that moves the Fermi level also moves all the peaks together, which isn't counted. A charged defect's own potential is counted, with no screening by free carriers or by a nearby defect of the other sign. The initial-state part is from the Kohn–Sham core level in the ground state, and the screening part is the rest, which is negative where the electrons screen the hole better than at the reference. The final state is the one that an SCF with a closed shell reached, and there are no satellites, widths or intensities. Few atoms lie beside a dilute defect, so a shift doesn't show that its peak could be seen. A small v is a vacancy.", "lab_check": "This method missed its lab check, whose mark was a mean miss of 25%. On 36 shifts of a host's atom with one or two known bonds changed, r²SCAN's mean miss was 0.63 eV, or 56% of the measured shifts' mean size (59% in HSE06 and 52% in PBEsol). Of the 34 that were measured at 0.3 eV or more, it gave 33 the right sign and 1 almost no shift, but it gave the smaller shift of Si–H in silicon the wrong sign. All are lines of O, C, Si, Ge or As, so no metal's line was checked, and none was measured at a lone defect in a bulk crystal. They are of the same bond at a surface, at an interface or in a film, where its strain, screening and charge differ. Our shift was too large in 13 of the 14 where our defect was charged (mostly O–H), and too small in 15 of the 22 where it was neutral. On 6 shifts between two forms of a guest, mostly in heavily doped or implanted samples, r²SCAN's mean miss was 2.55 eV (89%), with every sign right. Most of that miss is from two shifts in SiO₂ between forms of opposite charge, which it made about 2.5 times too large.", "known_error": "In our tests in r²SCAN, a cell about twice as large moved 35 shifts at 16 charged defects by a mean 0.02 eV (1.5% of their mean size) and at most 0.08, and 12 shifts at 6 neutral ones by a mean 0.04 eV (6%) and at most 0.15, at a deep defect in silicon. A cutoff of 600 eV with harder PAW files for the light elements moved 20 shifts by a mean 0.01 eV (0.7%). Like atoms' core levels in the perfect cells differ by up to 0.04 eV, and mostly by under 0.01, so a shift of under 0.1 eV means little. Searching 47 defects again, with three times the random moves, found a state that was over 0.1 eV lower at 5 of their 154 stable charges (3%), all in oxides.", "notes": ["Mo's own line isn't given, as this defect is the reference for Mo's other forms in this crystal.", "In our tests on a few gas molecules, the frozen core of this PAW file for Al put two Al 2p shifts a mean 0.15 eV (12%) off all-electron ΔSCF's in PySCF."], "lines": [{"line": "N 1s", "atom": "N5", "which": "the N whose bonds the defect changes most, or one of several such, which is on or near a site of its own, 1.9 Å from the nearest part of the defect", "neighbours_in_r²SCAN": "1 Mo at 1.87 Å and 3 Al at 2.02 Å", "Bader_charge_in_r²SCAN_e": -1.84, "against": "the line of N in the perfect crystal", "shift_eV": {"r²SCAN": 2.84, "HSE06": 2.94, "PBEsol": 2.73}, "agreement_between_methods": "The three methods agree on the sign. They span 0.21 eV, or 7% of their mean size.", "parts_in_r²SCAN_eV": {"initial_state": 3.5, "screening": -0.66}, "alignment_and_images_included_in_r²SCAN_eV": 1.28, "reference_sites_in_r²SCAN": [{"neighbours": "4 Al at 1.89 to 1.90 Å", "Bader_charge_e": -2.4}]}, {"line": "Al 2p", "atom": "Al12", "which": "of the Al at and around the defect, the one with the largest initial-state shift, which is on or near a site of its own, 3.2 Å from the nearest part of the defect", "neighbours_in_r²SCAN": "4 N at 1.86 to 2.02 Å", "Bader_charge_in_r²SCAN_e": 2.4, "against": "the line of Al in the perfect crystal", "shift_eV": {"r²SCAN": 1.67, "HSE06": 1.69, "PBEsol": 1.62}, "agreement_between_methods": "The three methods agree on the sign. They span 0.07 eV, or 4% of their mean size.", "parts_in_r²SCAN_eV": {"initial_state": 1.71, "screening": -0.04}, "alignment_and_images_included_in_r²SCAN_eV": 1.23, "reference_sites_in_r²SCAN": [{"neighbours": "4 N at 1.89 to 1.90 Å", "Bader_charge_e": 2.4}]}], "structure_in_r²SCAN": {"shape": "One Mo lies on a 4-fold site of Al, with 4 N at 1.87 Å.", "largest_force_eV_per_Å": 0.03, "nearest_and_most_shifted_atoms": {"columns": "atom, x, y and z (Å from the defect's middle), Bader charge (e), and initial-state shift (eV; Al 2p and N 1s) from its own site in the perfect crystal, or for one of the defect's own atoms from its reference", "rows": ["Mo1 0.000 0.000 0.000 +2.23 –", "N2 -1.550 -0.894 -0.535 -1.85 +3.38", "N3 0.000 1.790 -0.535 -1.85 +3.38", "N4 1.551 -0.894 -0.535 -1.85 +3.38", "N5 0.001 0.000 1.872 -1.84 +3.50", "N6 0.000 0.000 -2.988 -2.38 +1.73", "Al7 0.000 1.823 -2.557 +2.40 +1.69", "Al8 -1.579 -0.913 -2.559 +2.40 +1.70", "Al9 1.579 -0.913 -2.560 +2.40 +1.70", "Al10 1.634 -0.943 2.584 +2.40 +1.70", "Al11 -3.198 0.040 0.079 +2.40 +1.65", "Al12 -1.633 -0.943 2.585 +2.40 +1.71", "Al13 3.199 0.039 0.079 +2.40 +1.65", "Al14 0.000 1.888 2.586 +2.40 +1.70", "Al15 -1.566 -2.794 0.080 +2.40 +1.65", "Al16 1.567 -2.793 0.079 +2.40 +1.64"]}, "primitive_cell_Å": ["3.1071 0.0000 0.0000", "-1.5536 2.6908 0.0000", "0.0000 0.0000 4.9789"], "supercell_matrix": [[-4, 0, 0], [1, -2, 2], [2, 5, 0]], "nearest_image_Å": 12.4}, "run_times": ["r²SCAN relaxation in VASP, with core levels and a triplet's single point (160 atoms): 532 s on 16 vCPUs (Intel Xeon).", "r²SCAN relaxation of the perfect cell in VASP, with core levels (160 atoms): 205 s on 16 vCPUs (AMD EPYC).", "r²SCAN single point in VASP, and its Bader charges in critic2, 2 runs (160 atoms): 198 to 245 s each on 16 vCPUs (AMD EPYC).", "r²SCAN single points without a core hole and with each, in VASP, from a semilocal warm-up, 3 runs (160 atoms): 252 to 578 s each on 16 vCPUs (AMD EPYC).", "HSE06 single point without a core hole, in VASP, from a semilocal warm-up, 2 runs (160 atoms): 565 to 627 s each on 16 vCPUs (AMD EPYC, Intel Xeon).", "HSE06 single point with a core hole, in VASP, from a semilocal warm-up, 4 runs (160 atoms): 383 to 565 s each on 16 vCPUs (AMD EPYC).", "PBEsol single points without a core hole and with each, in VASP, from a semilocal warm-up, 3 runs (160 atoms): 89 to 172 s each on 16 vCPUs (AMD EPYC, Intel Xeon).", "PBEsol single point without a core hole, in VASP, from a semilocal warm-up (160 atoms): 59 s on 16 vCPUs (Intel Xeon)."]}